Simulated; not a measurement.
{"material": "amorphous P₀.₇Al₀.₃O₂.₂ on GaSb", "family": "amorphous insulators on silicon, germanium and other cubic channels", "design": {"channel": "GaSb", "host": "P", "guest": "Al", "share": 0.3, "nitrogen": 0}, "what": "one cell of amorphous P₀.₇Al₀.₃O₂.₂", "formula": "Al11O79P25", "method": "Quenched from the melt with the learned potential PET-MAD, which also gave the vibrations, and relaxed with its cell in r²SCAN (our DFT code). The gap with vibrations is from one snapshot, so its difference from the gap at rest is noisy. A gap is at Γ. It passes over one filled level for every 20 anions, and up to as many empty ones that are spread over fewer than ten atoms. The optical permittivity is from r²SCAN in VASP.", "check_against_measurements": {"summary": "This method failed its check, against internal photoemission from one group on 12 channels and photoemission from seven groups on silicon. Between channels, a change in the insulator's conduction edge over the channel's valence edge was 0.68 eV off (root mean square), where 0.5 was allowed and predicting no change gives 0.70. A change of insulator was 0.69 eV off for electrons, against 0.64, and 0.87 for holes, against 0.92. Without silica, both were about twice as far off as predicting no change. Against internal photoemission, the conduction edges of insulators other than silica lay 0.5 eV too low on silicon, on average, and 0.5 eV too high on germanium. Barriers for holes were 0.7 eV too high on average, and Al₂O₃'s and HfO₂'s on silicon 0.9 to 2.3 eV too high. Nine of the alloy channels weren't compared, SiGe among them. The channel's gap, which the barrier for electrons subtracts, is unchecked, as are the density, the permittivity and the bonds.", "properties": {}}, "caveats": ["By our own rule, a cell is partly crystallised if its cations' strongest Bragg peak is over half a perfect crystal's. Glassy ones have 0.15 to 0.4 of it, and some lie between.", "The hybrid's gaps of these glasses can miss those of real films by about 2 eV either way. Silica's is 9.9 eV against a measured 8.9 (Afanas'ev and Stesmans, 2000)."], "quench_ps": 13.8, "partly_crystallised": false, "density_g_cm3": 2.1, "optical_permittivity_zz": 2.053, "gap_ev": {"r2scan": 5.159, "hse06": 6.309, "dielectric_dependent_pbe0": 9.618, "dielectric_dependent_pbe0_with_vibrations": 9.554}, "cations": {"Al": {"anions_around": 4.455, "median_bond_angstrom": 1.771}, "P": {"anions_around": 3.96, "median_bond_angstrom": 1.528}}, "largest_force_left_ev_angstrom": 0.034, "structure_from_learned_potential": {"lattice_angstrom": [[12.302, 0.0, 0.0], [0.0, 12.302, 0.0], [0.0, 0.0, 12.302]], "sites_fractional": [["O", 0.5738, 0.2289, 0.2423], ["Al", 0.2656, 0.5818, 0.912], ["O", 0.4162, 0.1616, 0.108], ["O", 0.1895, 0.5255, 0.8052], ["P", 0.2121, 0.4961, 0.6872], ["O", 0.0621, 0.9343, 0.193], ["O", 0.7284, 0.7488, 0.1381], ["O", 0.1976, 0.3764, 0.6644], ["P", 0.6704, 0.6017, 0.6529], ["O", 0.202, 0.1849, 0.7901], ["O", 0.6437, 0.7304, 0.6272], ["P", 0.5051, 0.2082, 0.5745], ["O", 0.3159, 0.022, 0.6301], ["P", 0.4428, 0.1225, 0.9983], ["O", 0.8903, 0.0765, 0.0424], ["O", 0.2592, 0.8171, 0.6165], ["P", 0.5388, 0.7803, 0.5743], ["P", 0.2793, 0.2234, 0.8767], ["O", 0.8245, 0.1427, 0.698], ["O", 0.9296, 0.7662, 0.0957], ["O", 0.2703, 0.9841, 0.2283], ["O", 0.262, 0.8759, 0.8209], ["O", 0.3314, 0.1178, 0.929], ["O", 0.836, 0.8723, 0.2631], ["O", 0.4687, 0.9978, 0.0062], ["P", 0.3348, 0.0313, 0.3195], ["O", 0.2175, 0.2801, 0.9708], ["O", 0.2574, 0.0247, 0.4292], ["P", 0.1375, 0.2471, 0.075], ["O", 0.9602, 0.111, 0.8507], ["O", 0.7639, 0.6921, 0.3357], ["P", 0.7231, 0.9264, 0.8942], ["O", 0.7208, 0.5473, 0.5608], ["O", 0.1814, 0.1422, 0.1213], ["O", 0.3674, 0.2962, 0.8356], ["O", 0.4457, 0.4666, 0.4931], ["O", 0.1266, 0.3435, 0.1418], ["Al", 0.4486, 0.5655, 0.593], ["P", 0.0652, 0.6999, 0.4103], ["O", 0.32, 0.5421, 0.6525], ["O", 0.5685, 0.2975, 0.4959], ["P", 0.4002, 0.6311, 0.2826], ["P", 0.0651, 0.5344, 0.5043], ["O", 0.2421, 0.9004, 0.0283], ["Al", 0.1636, 0.9928, 0.1193], ["Al", 0.5728, 0.9429, 0.3731], ["O", 0.4095, 0.8177, 0.9448], ["O", 0.7135, 0.0416, 0.9334], ["O", 0.374, 0.3592, 0.1416], ["O", 0.0295, 0.2193, 0.007], ["O", 0.122, 0.559, 0.6177], ["Al", 0.5236, 0.2883, 0.8284], ["O", 0.1795, 0.159, 0.5637], ["O", 0.1434, 0.5947, 0.4138], ["P", 0.2758, 0.8315, 0.9347], ["Al", 0.1425, 0.2437, 0.673], ["O", 0.6006, 0.8685, 0.9223], ["O", 0.5193, 0.0955, 0.5425], ["O", 0.4681, 0.8242, 0.6658], ["O", 0.3298, 0.7137, 0.3289], ["Al", 0.3529, 0.9003, 0.7041], ["Al", 0.7523, 0.1208, 0.0594], ["O", 0.5543, 0.5564, 0.686], ["P", 0.4574, 0.3511, 0.4557], ["P", 0.4989, 0.5302, 0.9365], ["O", 0.5721, 0.8676, 0.4956], ["O", 0.6682, 0.3, 0.8172], ["O", 0.793, 0.8669, 0.9872], ["O", 0.4519, 0.9656, 0.8069], ["O", 0.2666, 0.4977, 0.0285], ["O", 0.769, 0.1685, 0.2063], ["O", 0.6337, 0.8489, 0.2845], ["O", 0.7521, 0.8958, 0.7844], ["P", 0.8167, 0.7575, 0.0487], ["P", 0.2264, 0.0462, 0.5491], ["O", 0.36, 0.1515, 0.3107], ["O", 0.0067, 0.2435, 0.7033], ["O", 0.9836, 0.6372, 0.4913], ["O", 0.5156, 0.608, 0.2808], ["O", 0.5239, 0.1827, 0.9309], ["P", 0.3555, 0.4739, 0.1105], ["O", 0.2335, 0.7153, 0.9447], ["Al", 0.7331, 0.5743, 0.8937], ["Al", 0.9669, 0.841, 0.2146], ["O", 0.1284, 0.9653, 0.571], ["P", 0.7592, 0.3212, 0.8967], ["O", 0.3279, 0.5487, 0.2122], ["P", 0.7413, 0.7881, 0.2699], ["O", 0.8097, 0.6637, 0.9708], ["O", 0.0337, 0.423, 0.4861], ["O", 0.5188, 0.4158, 0.9013], ["O", 0.4295, 0.3478, 0.3384], ["P", 0.6535, 0.1324, 0.2338], ["O", 0.1222, 0.7956, 0.4666], ["O", 0.4635, 0.5256, 0.0637], ["P", 0.9886, 0.1, 0.9749], ["O", 0.7704, 0.4415, 0.9243], ["O", 0.4741, 0.686, 0.5221], ["O", 0.054, 0.7939, 0.6633], ["O", 0.4037, 0.5831, 0.8776], ["O", 0.5137, 0.2424, 0.6913], ["O", 0.6409, 0.063, 0.337], ["O", 0.0791, 0.0205, 0.9872], ["Al", 0.4331, 0.2474, 0.2287], ["O", 0.8709, 0.2946, 0.8364], ["O", 0.6292, 0.0685, 0.1265], ["P", 0.9082, 0.1944, 0.7621], ["O", 0.4332, 0.9624, 0.3452], ["O", 0.5982, 0.6005, 0.9377], ["O", 0.7522, 0.2533, 0.9982], ["P", 0.4859, 0.9141, 0.911], ["O", 0.7364, 0.6082, 0.7585], ["O", 0.3906, 0.2671, 0.5295], ["P", 0.1398, 0.8362, 0.5948], ["O", 0.0222, 0.7313, 0.3032]]}, "structure_after_r2scan": {"lattice_angstrom": [[12.352, 0.048, 0.093], [0.048, 12.329, 0.249], [0.093, 0.249, 12.132]], "sites_fractional": [["O", 0.575, 0.2261, 0.2379], ["Al", 0.2693, 0.5823, 0.9154], ["O", 0.42, 0.1586, 0.1083], ["O", 0.1969, 0.5209, 0.8122], ["P", 0.2116, 0.4983, 0.6907], ["O", 0.0597, 0.9301, 0.1885], ["O", 0.7302, 0.7346, 0.1385], ["O", 0.1983, 0.3808, 0.6635], ["P", 0.6672, 0.5928, 0.649], ["O", 0.2104, 0.1884, 0.7856], ["O", 0.6412, 0.7222, 0.6225], ["P", 0.5133, 0.2087, 0.5783], ["O", 0.3194, 0.0239, 0.6282], ["P", 0.447, 0.1219, 0.9974], ["O", 0.8954, 0.0712, 0.0415], ["O", 0.2606, 0.8205, 0.619], ["P", 0.5379, 0.776, 0.5701], ["P", 0.2848, 0.2277, 0.8726], ["O", 0.8249, 0.1521, 0.6905], ["O", 0.9311, 0.7569, 0.0972], ["O", 0.2669, 0.9851, 0.2283], ["O", 0.2681, 0.8789, 0.8227], ["O", 0.3368, 0.1214, 0.928], ["O", 0.8269, 0.8727, 0.2478], ["O", 0.4713, 0.9966, 0.0054], ["P", 0.3306, 0.0308, 0.3184], ["O", 0.2186, 0.2828, 0.9649], ["O", 0.2538, 0.0204, 0.4297], ["P", 0.135, 0.2455, 0.0677], ["O", 0.9576, 0.112, 0.845], ["O", 0.7541, 0.7012, 0.3471], ["P", 0.7275, 0.9237, 0.8929], ["O", 0.7166, 0.5395, 0.5561], ["O", 0.1793, 0.1396, 0.1153], ["O", 0.3726, 0.3024, 0.8316], ["O", 0.4449, 0.4663, 0.4875], ["O", 0.118, 0.3386, 0.135], ["Al", 0.4471, 0.5618, 0.5889], ["P", 0.0526, 0.7108, 0.4269], ["O", 0.3161, 0.5465, 0.6467], ["O", 0.5734, 0.2997, 0.4939], ["P", 0.3865, 0.6362, 0.2811], ["P", 0.0482, 0.544, 0.5243], ["O", 0.2451, 0.8979, 0.0318], ["Al", 0.1628, 0.9913, 0.1162], ["Al", 0.5695, 0.9378, 0.3622], ["O", 0.4136, 0.8169, 0.9504], ["O", 0.72, 0.0382, 0.9293], ["O", 0.3681, 0.3533, 0.1436], ["O", 0.0303, 0.2176, 0.9968], ["O", 0.1151, 0.5641, 0.6325], ["Al", 0.5296, 0.2938, 0.8288], ["O", 0.1847, 0.1631, 0.5589], ["O", 0.124, 0.6013, 0.4262], ["P", 0.2807, 0.8311, 0.9383], ["Al", 0.1474, 0.2471, 0.6677], ["O", 0.6045, 0.8683, 0.9256], ["O", 0.5281, 0.0964, 0.5503], ["O", 0.4693, 0.821, 0.6631], ["O", 0.3061, 0.7044, 0.3331], ["Al", 0.3577, 0.9006, 0.7026], ["Al", 0.7573, 0.1157, 0.0545], ["O", 0.5509, 0.5482, 0.6841], ["P", 0.4613, 0.351, 0.4542], ["P", 0.5013, 0.5266, 0.9425], ["O", 0.5735, 0.8636, 0.4883], ["O", 0.6729, 0.314, 0.8119], ["O", 0.7962, 0.8626, 0.9887], ["O", 0.458, 0.9632, 0.8034], ["O", 0.2656, 0.501, 0.0376], ["O", 0.7704, 0.165, 0.2013], ["O", 0.6262, 0.8495, 0.2671], ["O", 0.7566, 0.8919, 0.7829], ["P", 0.8198, 0.7497, 0.0483], ["P", 0.2272, 0.0484, 0.5503], ["O", 0.3546, 0.1512, 0.3105], ["O", 0.0114, 0.2433, 0.6938], ["O", 0.9719, 0.6517, 0.5154], ["O", 0.5027, 0.6379, 0.2652], ["O", 0.5298, 0.1817, 0.9281], ["P", 0.354, 0.4708, 0.1178], ["O", 0.2393, 0.715, 0.9485], ["Al", 0.7357, 0.5724, 0.8938], ["Al", 0.9613, 0.8409, 0.2111], ["O", 0.1287, 0.9708, 0.5816], ["P", 0.7654, 0.3245, 0.8902], ["O", 0.3289, 0.5372, 0.2248], ["P", 0.7344, 0.7881, 0.2647], ["O", 0.813, 0.6612, 0.967], ["O", 0.0096, 0.4354, 0.5124], ["O", 0.5205, 0.4119, 0.9122], ["O", 0.4348, 0.3451, 0.3362], ["P", 0.655, 0.1303, 0.2293], ["O", 0.115, 0.8025, 0.4788], ["O", 0.4631, 0.5217, 0.0711], ["P", 0.9914, 0.0985, 0.9689], ["O", 0.7792, 0.4407, 0.9259], ["O", 0.4717, 0.6857, 0.5188], ["O", 0.0594, 0.798, 0.6834], ["O", 0.4078, 0.5813, 0.8807], ["O", 0.5227, 0.2448, 0.694], ["O", 0.6402, 0.0578, 0.3342], ["O", 0.0836, 0.0202, 0.9792], ["Al", 0.4344, 0.2444, 0.2284], ["O", 0.8754, 0.3003, 0.825], ["O", 0.6314, 0.0687, 0.1222], ["P", 0.9101, 0.1988, 0.753], ["O", 0.4302, 0.9623, 0.3433], ["O", 0.6013, 0.5949, 0.9415], ["O", 0.7583, 0.2473, 0.989], ["P", 0.4898, 0.9132, 0.9118], ["O", 0.7339, 0.5982, 0.7541], ["O", 0.3971, 0.2662, 0.5334], ["P", 0.1405, 0.8407, 0.6065], ["O", 0.0073, 0.7438, 0.3196]]}, "run_times": ["r²SCAN and HSE06 on the channel's crystal in our DFT code (8 atoms): 64 s on 16 vCPUs (AMD EPYC).", "melt, quench and vibrations of the glass with PET-MAD, 6 runs (115 atoms): 2,138 to 3,183 s each on 4 vCPUs (AMD EPYC).", "r²SCAN relaxation of the glass in our DFT code, 6 runs (115 atoms): 130 to 1,609 s each on 16 vCPUs (AMD EPYC, Intel Xeon).", "levels of the glass in our DFT code, once with HSE06 and twice with dielectric-dependent PBE0, 6 runs (115 atoms): 221 to 770 s each on 16 vCPUs (AMD EPYC, Intel Xeon).", "melt and quench of the insulator on the channel with PET-MAD, 10 runs (273 atoms): 757 to 1,792 s each on 16 vCPUs (AMD EPYC, Intel Xeon).", "r²SCAN relaxation of the stack in our DFT code, 10 runs (273 atoms): 435 to 1,713 s each on 16 vCPUs (AMD EPYC, Intel Xeon)."]}